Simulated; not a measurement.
{"formula": "MgAg", "space_group": "Pm-3m", "property": "the elastic constants, and the bulk, shear and Young's moduli", "method": {"name": "small strains, starting from the crystal as relaxed in r²SCAN+D4", "program": "our DFT code", "run_in": "r²SCAN+D4", "as_run": ["Our DFT code strained the relaxed crystal, in r²SCAN+D4."], "in_general": "The cell is strained slightly along each independent direction, its atoms are relaxed, and the elastic constants are read from the stresses, in the ground state's own method and magnetic order. The moduli are Hill's means for a dense polycrystal at 0 K. They say how a perfect crystal gives at first, and nothing of when it yields or breaks. Our DFT code, VASP or ABINIT gives the forces and stresses, and our own scripts fit the constants to them. Outside our DFT code they also relax the atoms, and they correct VASP's stress for its cutoff."}, "notes": ["Our DFT code strained the relaxed crystal, in r²SCAN+D4."], "caution": "Some of these results are doubtful; see the notes after them.", "values": {"bulk_modulus_in_GPa": 73, "shear_modulus_in_GPa": 33, "Young's_modulus_in_GPa": 87}, "structure": {"cell": {"a": 3.292}, "sites": [["Mg", "1a", 0, 0, 0], ["Ag", "1b", 0.5, 0.5, 0.5]], "relaxed_in": "r²SCAN+D4", "starting_structure": "a measured one from the Crystallography Open Database"}, "notes_on_the_results": {"notes": ["Elastic constants in GPa (atoms relaxed under strains of about 2%): C₁₁ = 93.0, C₁₂ = 63.2, C₄₄ = 56.7.", "A polycrystal, by Hill's mean: bulk modulus 73.1 GPa, shear modulus 33.3 GPa, Young's modulus 86.8 GPa, Poisson's ratio 0.30. The crystal is so anisotropic that the mean is only a rough guide, since Reuss's and Voigt's bounds put the shear modulus between 26.7 and 40.0 GPa.", "A scan of these strained cells with the program dftd4 found no sharp step in D4."]}, "run_times": {"this_calculation": ["Our DFT code, r²SCAN+D4 relaxation in a fixed cell for the elastic constants, 2 runs (2 atoms, 25×25×25 k-mesh, 1 step): 17 to 22 s each on 16 vCPUs (Intel Xeon).", "Our DFT code, r²SCAN+D4 relaxation in a fixed cell for the elastic constants (2 atoms, 25×25×25 k-mesh, 1 step): 8 s on 4 vCPUs (AMD EPYC).", "dftd4, D4 dispersion coefficients under strain (2 atoms): 1 s on 4 vCPUs (Intel Xeon).", "Together these used 11 vCPU-minutes."]}}